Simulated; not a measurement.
{"material": "amorphous SiO₂/largely crystalline HfO₂ with an oxide layer of 50% Ga and 50% Sr", "family": "dipole layers between amorphous silica and largely crystalline hafnia", "design": {"dopant": "Sr", "codopant": "Ga", "share": 50}, "added_cations_1e14_per_cm2": {"Ga": 3.63, "Sr": 3.63}, "method": "Learned potentials made this structure. NEP89 quenched the two films, and PET-MAD relaxed them, and then, with every mass set to 25 u, melted the middle of the stack at 5000 K, held it at 3200 K for 4.5 ps, cooled it to 1400 K in 9 ps and then to 100 K, and relaxed it. r²SCAN at 500 eV (PAW, Γ point, dipole correction) then relaxed it for up to 12 steps, towards 0.12 eV/Å. Atoms tagged 0 stayed where the potentials put them, and those tagged 2 moved as one body. The undoped stacks' and crystalline oxides' values were calculated beforehand in the DFT code, with the same PAW files. A threshold shift is the vacuum step of a blank, which is the same stack with a layer of HfO₂, less this stack's.", "check_against_measurements": "This method missed its check: for six elements, differences between mean shifts were 0.32 V off, where 0.25 was allowed and predicting no change gives 0.44. That supports a large change's direction, and not its size. The other quantities are unchecked. No measured shift was compared for Ga. Measured with Sr alone, in other stacks: the most negative of five caps of unknown dose (Kirsch et al., Applied Physics Letters, 2008), whose shifts were 0.25 to 0.6 V in size (Sivasubramani et al., VLSI Symposium 2007).", "limits": "There is no silicon channel, gate metal or fixed charge, and the layer was put at the interface by hand. The potentials have no explicit long-range electrostatics. PET-MAD's energies favour large dipoles more than r²SCAN's do, so it probably exaggerates differences between layers. The slab's free faces can set its gap. The melt's height is fixed by an assumed volume for each oxide, which the added thickness mostly repeats.", "note": "This is one small glass. Its step scatters from glass to glass by 0.6 to 1.2 V, depending on the layer, so only the mean of many is a prediction. A state's shares are as the DFT code divides it among the atoms, and another division would give other shares.", "zero_of_the_shifts": "The blank only adds HfO₂ to HfO₂, which should shift nothing, yet its vacuum step lies 0.26 ± 0.05 V from that of the stack with no layer, for an unknown cause. So the zero of these shifts is unsure by about that much, and those from the blank were mostly more negative than the measured ones.", "threshold_shift_of_all_cells_V": {"mean": -0.615, "standard_error": 0.08, "cells": 128, "mean_from_the_stack_with_no_layer": -0.35}, "r2SCAN": {"vacuum_step_hafnia_less_silica_eV": -1.079, "slab_gap_eV": 4.154, "highest_filled_state_shares": {"Si": 0.0, "O": 0.95, "Hf": 0.05, "Sr": 0.0, "Ga": 0.0}, "lowest_empty_state_shares": {"Si": 0.01, "O": 0.43, "Hf": 0.55, "Sr": 0.01, "Ga": 0.01}, "threshold_shift_V": -0.526, "largest_force_left_eV_per_angstrom": 0.065, "dopants": {"Ga": {"effective_coordination_number": 4.47, "oxygen_bond_angstrom": 1.901, "share_of_its_oxygens_on_Si": 0.44, "share_of_its_oxygens_on_Hf": 0.56}, "Sr": {"effective_coordination_number": 5.55, "oxygen_bond_angstrom": 2.53, "share_of_its_oxygens_on_Si": 0.52, "share_of_its_oxygens_on_Hf": 0.74}}, "Si_O_Si_bridges": 39, "oxygens_on_one_Si": 18, "O_O_bonds": 0}, "structure_from_the_learned_potentials": {"cell_angstrom": [10.5, 10.5, 29.0], "elements": "Si Si O O Si O O Si O Si Si Si O O O O Si Si O O O O Si O O O O O Si O Si O O O O O Si O Si O Si O O O O O O O O O Si O Si Si Si Si O Si O O O O O Si Si O O O O O O Si O Hf O Hf O O O O O O O O O Hf O Hf Hf O O O O O O Hf Hf O Hf Hf O O O O O O Hf Hf O Hf Hf Hf O O Hf O Hf O O Hf O Hf O O Hf Hf O Hf O O O O O O Hf O O O O Hf O Hf O O O Sr O Sr Ga O Sr O Ga O Sr O O O Ga Ga O O", "tags": "011000010001101000101101010110100101011010111000000101110001111011010101222121111121211212211212111121122221112122212222222212112221112211221111111111111111111111", "positions_angstrom": [[4.136, 7.156, 6.379], [8.091, 9.131, 12.553], [7.864, 2.45, 11.004], [8.192, 3.64, 8.697], [0.783, 10.255, 6.031], [3.46, 0.611, 9.063], [5.888, 6.121, 8.598], [2.843, 6.592, 10.831], [10.328, 5.417, 7.976], [1.398, 2.364, 6.524], [1.23, 7.497, 5.95], [6.862, 8.265, 15.136], [8.308, 7.703, 11.835], [1.045, 3.868, 6.1], [3.738, 2.65, 10.685], [9.166, 0.664, 8.896], [3.33, 0.616, 7.456], [4.938, 7.411, 8.994], [7.514, 9.402, 16.087], [4.761, 0.127, 6.916], [7.898, 1.579, 15.234], [6.294, 4.043, 15.436], [5.347, 4.935, 7.575], [3.312, 0.318, 11.62], [4.253, 4.158, 8.485], [6.86, 8.881, 13.581], [7.31, 9.97, 7.132], [1.546, 6.646, 9.863], [9.057, 6.497, 11.069], [4.71, 5.647, 6.26], [7.567, 3.829, 10.193], [0.608, 2.029, 7.905], [0.932, 1.259, 5.395], [0.92, 10.115, 9.645], [3.703, 7.352, 7.938], [3.493, 5.11, 10.865], [5.804, 9.42, 7.2], [5.956, 3.996, 10.365], [0.069, 5.041, 13.267], [8.168, 1.87, 6.75], [0.208, 1.074, 9.254], [9.794, 10.191, 6.627], [7.733, 2.03, 18.753], [7.711, 10.327, 11.549], [1.595, 4.417, 13.333], [0.265, 6.257, 5.507], [1.03, 7.616, 7.579], [5.348, 8.243, 6.132], [2.071, 10.156, 7.049], [5.714, 8.797, 8.704], [7.937, 3.423, 7.124], [0.561, 1.805, 10.685], [8.584, 0.428, 7.374], [4.104, 1.096, 10.435], [4.368, 4.005, 10.096], [4.71, 4.203, 15.834], [6.418, 3.913, 6.947], [10.377, 4.962, 6.414], [2.784, 7.264, 5.522], [4.183, 7.497, 10.423], [10.306, 5.931, 11.922], [8.132, 5.211, 10.798], [9.375, 9.617, 13.376], [0.256, 6.779, 8.744], [6.907, 1.23, 11.47], [0.379, 6.205, 14.423], [2.973, 2.084, 6.826], [9.519, 7.199, 9.667], [0.846, 8.879, 5.18], [9.368, 4.035, 13.503], [8.918, 4.305, 6.169], [0.027, 10.474, 14.137], [3.511, 0.288, 23.756], [10.131, 7.286, 22.293], [5.997, 2.036, 21.993], [8.563, 5.754, 19.69], [5.994, 5.535, 22.0], [2.318, 10.349, 18.714], [4.013, 1.89, 18.375], [9.949, 0.241, 20.22], [6.978, 4.685, 18.697], [8.977, 6.239, 17.819], [0.745, 9.034, 22.0], [9.832, 1.147, 17.565], [0.743, 5.536, 22.006], [9.131, 8.927, 19.629], [4.662, 0.308, 15.023], [2.218, 2.037, 23.385], [3.98, 0.377, 16.982], [8.759, 3.785, 23.761], [8.72, 2.041, 21.797], [5.816, 6.54, 17.381], [7.54, 9.86, 18.725], [3.473, 2.043, 21.801], [10.1, 7.199, 20.19], [10.13, 3.786, 22.29], [2.776, 1.448, 19.785], [4.715, 4.115, 17.452], [2.385, 6.255, 14.195], [9.704, 2.1, 19.439], [5.995, 9.035, 21.997], [2.213, 0.756, 16.247], [9.633, 3.997, 20.089], [3.471, 9.034, 21.804], [3.509, 3.785, 23.759], [8.717, 5.535, 21.804], [2.217, 5.534, 23.389], [5.826, 8.986, 19.445], [3.248, 6.518, 18.052], [5.885, 2.824, 18.672], [2.216, 9.034, 23.388], [7.907, 0.61, 17.093], [8.759, 0.288, 23.751], [8.758, 7.286, 23.763], [7.466, 9.034, 23.385], [4.637, 9.079, 17.748], [10.134, 0.286, 22.284], [6.318, 3.784, 23.81], [3.468, 5.535, 21.803], [7.468, 2.037, 23.381], [3.508, 7.285, 23.758], [4.883, 0.286, 22.286], [6.32, 0.288, 23.81], [1.068, 3.784, 23.816], [4.832, 5.702, 18.923], [7.466, 5.534, 23.388], [7.477, 7.562, 19.822], [5.93, 1.836, 14.809], [1.07, 0.287, 23.811], [1.068, 7.288, 23.82], [6.318, 7.286, 23.813], [2.657, 7.774, 15.426], [0.036, 8.98, 18.171], [4.942, 0.134, 20.166], [4.88, 3.785, 22.285], [8.72, 9.032, 21.802], [4.886, 3.857, 20.086], [4.788, 7.358, 20.131], [0.746, 2.038, 21.997], [4.88, 7.284, 22.287], [5.282, 7.978, 15.2], [7.578, 5.368, 16.655], [8.938, 3.994, 16.278], [1.205, 2.381, 19.259], [2.67, 7.092, 12.393], [4.078, 9.133, 13.38], [5.963, 1.414, 16.977], [2.3, 2.113, 13.823], [0.823, 10.5, 17.257], [5.704, 0.92, 10.409], [10.123, 7.584, 16.183], [10.445, 1.595, 14.307], [9.214, 2.864, 14.894], [0.119, 9.8, 15.585], [2.145, 8.075, 19.645], [6.186, 1.6, 12.874], [1.328, 10.31, 13.121], [4.138, 2.863, 15.139], [1.42, 0.228, 11.296], [4.189, 7.424, 16.617], [7.778, 6.92, 15.32], [3.902, 5.452, 15.259]]}, "structure_after_r2SCAN": {"cell_angstrom": [10.5, 10.5, 29.0], "elements": "Si Si O O Si O O Si O Si Si Si O O O O Si Si O O O O Si O O O O O Si O Si O O O O O Si O Si O Si O O O O O O O O O Si O Si Si Si Si O Si O O O O O Si Si O O O O O O Si O Hf O Hf O O O O O O O O O Hf O Hf Hf O O O O O O Hf Hf O Hf Hf O O O O O O Hf Hf O Hf Hf Hf O O Hf O Hf O O Hf O Hf O O Hf Hf O Hf O O O O O O Hf O O O O Hf O Hf O O O Sr O Sr Ga O Sr O Ga O Sr O O O Ga Ga O O", "tags": "011000010001101000101101010110100101011010111000000101110001111011010101222121111121211212211212111121122221112122212222222212112221112211221111111111111111111111", "positions_angstrom": [[4.136, 7.156, 6.379], [7.942, 9.122, 12.479], [7.855, 2.479, 10.997], [8.192, 3.64, 8.697], [0.783, 10.255, 6.031], [3.46, 0.611, 9.063], [5.888, 6.121, 8.598], [2.816, 6.59, 10.817], [10.328, 5.417, 7.976], [1.398, 2.364, 6.524], [1.23, 7.497, 5.95], [6.661, 8.22, 15.028], [8.061, 7.75, 11.647], [1.045, 3.868, 6.1], [3.692, 2.662, 10.681], [9.166, 0.664, 8.896], [3.33, 0.616, 7.456], [4.938, 7.411, 8.994], [7.39, 9.294, 16.003], [4.761, 0.127, 6.916], [7.648, 1.506, 15.113], [5.995, 4.003, 15.306], [5.347, 4.935, 7.575], [3.279, 0.319, 11.594], [4.253, 4.158, 8.485], [6.699, 8.876, 13.493], [7.31, 9.97, 7.132], [1.518, 6.613, 9.856], [8.938, 6.568, 10.997], [4.71, 5.647, 6.26], [7.54, 3.844, 10.176], [0.608, 2.029, 7.905], [0.932, 1.259, 5.395], [0.907, 10.09, 9.572], [3.703, 7.352, 7.938], [3.486, 5.12, 10.865], [5.804, 9.42, 7.2], [5.931, 3.985, 10.368], [-0.138, 5.073, 13.24], [8.168, 1.87, 6.75], [0.209, 1.068, 9.236], [9.794, 10.191, 6.627], [7.458, 1.994, 18.614], [7.651, 10.406, 11.567], [1.394, 4.481, 13.216], [0.265, 6.257, 5.507], [1.03, 7.616, 7.579], [5.348, 8.243, 6.132], [2.071, 10.156, 7.049], [5.714, 8.797, 8.704], [7.937, 3.423, 7.124], [0.582, 1.768, 10.672], [8.584, 0.428, 7.374], [4.083, 1.116, 10.43], [4.346, 4.008, 10.095], [4.411, 4.16, 15.711], [6.418, 3.913, 6.947], [10.377, 4.962, 6.414], [2.784, 7.264, 5.522], [4.154, 7.504, 10.413], [10.124, 6.069, 11.964], [8.073, 5.25, 10.724], [9.281, 9.431, 13.306], [0.256, 6.779, 8.744], [6.844, 1.294, 11.433], [0.163, 6.16, 14.466], [2.973, 2.084, 6.826], [9.502, 7.241, 9.621], [0.846, 8.879, 5.18], [9.19, 4.023, 13.425], [8.918, 4.305, 6.169], [-0.117, 10.404, 14.02], [3.148, 0.25, 23.615], [9.768, 7.247, 22.151], [5.634, 1.998, 21.851], [8.248, 5.708, 19.551], [5.631, 5.497, 21.858], [2.008, 10.298, 18.556], [3.714, 1.851, 18.21], [9.604, 0.207, 20.079], [6.668, 4.63, 18.574], [8.681, 6.175, 17.68], [0.382, 8.996, 21.859], [9.564, 1.125, 17.417], [0.38, 5.498, 21.865], [8.795, 8.894, 19.494], [4.46, 0.295, 14.878], [1.855, 1.998, 23.243], [3.708, 0.364, 16.801], [8.396, 3.746, 23.62], [8.357, 2.003, 21.656], [5.54, 6.492, 17.262], [7.202, 9.836, 18.61], [3.11, 2.005, 21.659], [9.764, 7.158, 20.052], [9.767, 3.748, 22.148], [2.5, 1.397, 19.633], [4.428, 4.064, 17.325], [2.153, 6.302, 14.151], [9.428, 2.068, 19.297], [5.632, 8.997, 21.856], [1.954, 0.802, 16.119], [9.323, 3.962, 19.952], [3.108, 8.996, 21.663], [3.146, 3.747, 23.618], [8.354, 5.497, 21.663], [1.854, 5.496, 23.248], [5.502, 8.955, 19.344], [2.972, 6.489, 17.898], [5.589, 2.762, 18.557], [1.853, 8.996, 23.246], [7.64, 0.575, 16.984], [8.396, 0.25, 23.61], [8.395, 7.248, 23.621], [7.103, 8.996, 23.244], [4.362, 9.07, 17.624], [9.771, 0.248, 22.143], [5.955, 3.746, 23.669], [3.105, 5.497, 21.661], [7.104, 1.998, 23.24], [3.145, 7.247, 23.616], [4.52, 0.248, 22.145], [5.957, 0.25, 23.669], [0.705, 3.746, 23.675], [4.528, 5.646, 18.791], [7.102, 5.496, 23.246], [7.151, 7.515, 19.674], [5.687, 1.85, 14.696], [0.708, 0.249, 23.669], [0.705, 7.25, 23.679], [5.954, 7.248, 23.672], [2.488, 7.843, 15.317], [-0.301, 8.966, 18.049], [4.594, 0.125, 20.026], [4.517, 3.747, 22.144], [8.357, 8.994, 21.661], [4.556, 3.798, 19.949], [4.459, 7.319, 19.989], [0.383, 1.999, 21.856], [4.517, 7.245, 22.145], [5.084, 7.985, 15.112], [7.296, 5.298, 16.525], [8.627, 3.9, 16.154], [0.925, 2.328, 19.126], [2.562, 7.106, 12.35], [3.932, 9.1, 13.285], [5.701, 1.382, 16.849], [2.031, 2.177, 13.607], [0.578, 10.49, 17.144], [5.684, 0.966, 10.334], [9.72, 7.628, 16.056], [10.186, 1.52, 14.114], [8.977, 2.79, 14.768], [-0.018, 9.767, 15.477], [1.792, 7.994, 19.475], [6.035, 1.697, 12.771], [1.209, 10.262, 13.036], [3.846, 2.823, 15.012], [1.404, 0.149, 11.231], [3.968, 7.436, 16.521], [7.501, 6.824, 15.161], [3.639, 5.433, 15.148]]}, "run_times": ["melt and quench of 2 cells with the learned potential PET-MAD, 64 runs (162 atoms): 2,303 to 5,479 s each on 4 vCPUs (AMD EPYC, Intel Xeon).", "r²SCAN relaxation, 128 runs (162 atoms): 106 to 926 s each on 16 vCPUs (AMD EPYC, Intel Xeon).", "HSE06 single point, 4 runs (162 atoms): 407 to 569 s each on 16 vCPUs (AMD EPYC)."]}